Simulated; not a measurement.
{"step": "Ta(CH3NCH2)(N(CH3)2)* → Ta(N(CH3)2)* + CH3NCH2*", "face": "ε-TaN(10-11)", "about": "Part of a network of reactions for the thermal atomic layer deposition of TaN on itself. The slab was cut from the crystal at rev-vdW-DF2's lattice (a = 5.210, c = 2.913 Å), and is 9.2 Å thick, with its lowest 58% of atoms held and N outermost. In rev-vdW-DF2 it had the lowest surface energy of 12 endings with the film's own formula, of 4 low-index faces that aren't polar, each in its smallest cell. In rev-vdW-DF2's tests of this slab with Cl, CO and an adatom, a finer k-mesh than the energies' moved an energy of adsorption by up to 0.02 eV (0.7%), a wider cell (where the site was the same) by 0.006 eV (0.3%), and more held layers by 0.03 eV (1.1%), where the percentages are of those energies' mean size. Vibrations are taken on a rigid slab, so by the reduced mass the stretch of a bond to one of its N, other than H's, can be a quarter or more too low. The film is taken to be this form of the crystal, though it may grow in another, or be amorphous.", "method": "Plane-wave PAW DFT in our DFT code. rev-vdW-DF2 made the structures and vibrations, from starts that learned potentials proposed, and r²SCAN+rVV10, optB88-vdW and RPBE are single points on those structures. optB88-vdW is close kin to rev-vdW-DF2, so their agreement shows little, and RPBE has no dispersion, so it binds large fragments too weakly. A star marks what is adsorbed. Each fragment is alone in its cell on a clean face, where a film that grows is crowded and rough. Energies are electronic, with no zero-point energy unless they say so. The slab is Ta48N48, with its lowest 56 atoms held, in a cell of 1.12 nm² by 27.5 Å, with a dipole correction. Its k-mesh is 2×2 shifted for structures and 3×3 shifted for energies, which are extrapolated from a Gaussian smearing of 0.2 eV. Each energy had a search for lower electronic states. rev-vdW-DF2's also tested for a magnet, and the other methods have spin only where it found one. Wavenumbers are with the slab held still, so by the reduced mass the stretch of a bond to one of its atoms is too low, by up to about half where that atom is much the lighter. Reactants and products are each at their lowest found, and apart, from runs that aren't among those timed here. Atoms count as bonded within 1.22 times the sum of their covalent radii plus 0.1 Å, and hollows of different stacking aren't told apart.", "search": "The learned potential PET-MAD began 18 scans and 40 guesses with the bonds half made, and refined the lowest, which it also tried at 24 other places. Another learned potential climbed from 32 copies of the lowest tops. DFT tried 1 of the lowest paths, and a lower one may exist. Moves between sites and conformers are taken to be faster than the step. One calculator jumped between all these structures, which is the likely cause of any warning on its trajectory's energy.", "known_errors": ["Against 15 barriers of small molecules on Ru, Rh, Ir and NiAl, derived from measurements (three are those of functionals that match molecular beams, one of them RPBE), the mean absolute error was 0.41 eV (46% of the mean size) in rev-vdW-DF2, 0.50 (55%) in r²SCAN+rVV10, 0.35 (39%) in optB88-vdW and 0.16 (18%) in RPBE. On average rev-vdW-DF2 put the 7 from the gas 0.56 eV (77%) too low, the 5 splittings on the surface 0.29 eV (31%) too low and the 3 recombinations 0.28 eV (22%) too high. In rev-vdW-DF2, 29 differences between them of over 0.2 eV (0.87 on average) were 58% off, and 86% had the right sign. So rev-vdW-DF2 missed our pass mark (0.2 eV and 25%, with differences under 50% off and 85% right in sign). RPBE met it. Trends between faces are barely tested. No measured case had a halogen, a precursor or a large ligand, or was on Mo or a silicide.", "In all 26 whole reactions that were checked against tabulated enthalpies (of metal halides, carbonyls and RuO₄), all four methods put the way from the gaseous precursor to the film too far uphill, by a mean 1.6 to 1.9 eV a molecule (47% to 57% of the mean size). Their spread doesn't show this error, and how it's shared among the steps is unknown.", "A random 162 steps were searched again on PET-MAD alone, about three times as hard and from another seed. In rev-vdW-DF2 its top was over 0.1 eV lower (about 14% of a typical barrier) in 24, and that much higher in 11. Only 10 of the lower ones were converged saddles that lead to the products, and those were at most 0.5 eV lower.", "As a test of the program alone, VASP made r²SCAN+rVV10 single points on the same structures for 1099 steps of smaller fragments without spin. Its barriers differed from our DFT code's by a mean 0.004 eV (0.6% of their mean size), and by at most 0.03."], "outcome": "The top is a saddle that was converged on DFT's forces, with a negative curvature along its mode. DFT relaxations from its two sides gave the structures before and after it. Those could stop at 0.05 eV/Å, so either may be a shelf and no true minimum.", "top_above_the_reactants_eV": {"rev-vdW-DF2": 0.82, "r²SCAN+rVV10": 0.92, "optB88-vdW": 0.78, "RPBE": 0.85, "range": "0.14 eV, 17% of their mean size (0.14 eV without RPBE)"}, "reaction_energy_eV": {"rev-vdW-DF2": -0.06, "r²SCAN+rVV10": -0.09, "optB88-vdW": 0.0, "RPBE": -0.3, "range": "0.30 eV, 267% of their mean size (0.09 eV without RPBE)", "signs": "too near zero to tell"}, "rates": {"about": "By transition-state theory, at kT/h over the highest in free energy of the top and the two sides, with no tunnelling, diffusion or count of equivalent paths. Where two fragments meet, a constant is per site, and is to be multiplied by both coverages. The adsorbate's atoms vibrate harmonically on a rigid slab, with imaginary modes and those under 50 cm⁻¹ raised to that, which understates the entropy of what is loosely bound.", "°C": [200, 300, 400], "forward": {"rev-vdW-DF2_zero_point_change_to_the_top_eV": -0.02, "rev-vdW-DF2_prefactor_over_the_top_at_300_°C_per_s": "8.6e+12", "log10_rate_constant_per_s": {"rev-vdW-DF2": [4.4, 5.9, 7.0], "r²SCAN+rVV10": [3.3, 5.0, 6.2], "optB88-vdW": [4.8, 6.3, 7.3], "RPBE": [4.0, 5.6, 6.7], "range": [1.5, 1.3, 1.1], "range_without_RPBE": [1.5, 1.3, 1.1]}}, "backward": {"rev-vdW-DF2_zero_point_change_to_the_top_eV": -0.02, "rev-vdW-DF2_prefactor_over_the_top_at_300_°C_per_s": "9.5e+11", "log10_rate_constant_per_s": {"rev-vdW-DF2": [2.9, 4.5, 5.6], "r²SCAN+rVV10": [1.5, 3.3, 4.6], "optB88-vdW": [4.0, 5.4, 6.4], "RPBE": [-0.1, 2.0, 3.5], "range": [4.1, 3.4, 2.9], "range_without_RPBE": [2.5, 2.1, 1.8]}}}, "in_rev-vdW-DF2": {"apart": {"Ta(CH3NCH2)(N(CH3)2)*": "Ta to 1 N and 4 Ta; C to 1 Ta; N to 1 Ta (×2)", "Ta(N(CH3)2)*": "Ta to 2 N and 4 Ta", "CH3NCH2*": "C to 2 Ta; N to 2 Ta"}, "along_the_path": {"before": {"eV_against_the_top_on_the_structures_mesh": -0.48, "parting_Ta1–N5_Å": 2.15, "bonded": "Ta to 1 N and 4 Ta; C to 1 Ta; N to 1 Ta (×2)"}, "top": {"eV_against_the_top_on_the_structures_mesh": 0.0, "parting_Ta1–N5_Å": 2.95, "bonded": "Ta to 1 N and 4 Ta; C to 2 Ta; N to 1 Ta (×2)"}, "after": {"eV_against_the_top_on_the_structures_mesh": -0.54, "parting_Ta1–N5_Å": 4.14, "bonded": "Ta to 1 N and 4 Ta; C to 2 Ta; N to 2 Ta; N to 1 Ta"}}, "at_the_top": {"bonds_to_the_slab_Å": {"Ta1–N(s)": [2.18], "Ta1–Ta(s)": [2.7, 2.86, 2.9, 3.06], "C2–Ta(s)": [2.3, 2.71], "N5–Ta(s)": [2.0], "N14–Ta(s)": [2.23]}, "own_bonds_Å": {"C2–N5": 1.46, "N5–C6": 1.44, "Ta1–N14": 2.15, "C10–N14": 1.48, "N14–C15": 1.49}, "bader_charge_e": -0.77, "bader_charges_e": {"Ta1": 0.72, "C2": -0.11, "N5": -1.17, "C6": 0.37, "C10": 0.29, "N14": -1.19, "C15": 0.26}, "work_function_eV": {"clean": 4.28, "with_it": 3.35}, "d_band_centre_of_the_bonded_atoms_when_clean_eV": 0.94, "largest_move_of_a_slab_atom_Å": 0.23, "wavenumbers_cm-1": "118i 82 92 97 98 118 131 154 173 180 210 222 253 260 267 276 404 407 480 519 661 834 860 1002 1014 1058 1068 1087 1113 1119 1143 1190 1205 1378 1380 1396 1402 1415 1418 1429 1436 1438 1449 2875 2878 2879 2887 2915 2927 2938 2949 2980 2995 3014", "structure_Å": "Ta1 0.00 0.00 1.11; C2 0.49 -3.86 1.15; H3 1.46 -3.68 1.66; H4 0.13 -4.89 1.35; N5 -0.55 -2.88 1.42; C6 -1.48 -3.04 2.51; H7 -0.98 -2.93 3.49; H8 -2.27 -2.28 2.42; H9 -1.96 -4.04 2.48; C10 0.94 2.41 2.61; H11 0.82 1.94 3.60; H12 1.89 2.09 2.17; H13 1.00 3.51 2.75; N14 -0.19 2.05 1.72; C15 -1.47 2.35 2.42; H16 -1.51 3.42 2.68; H17 -1.56 1.78 3.36; H18 -2.33 2.11 1.77; Ta(s) 1.18 0.20 -1.31; Ta(s) -2.19 0.13 -0.74; Ta(s) -0.20 -2.41 -0.49; Ta(s) -0.11 2.64 -0.43; N(s) 1.50 -1.28 0.16; Ta(s) 1.14 -5.05 -1.19"}}, "run_times": ["a search for a fragment's poses with the learned potential PET-MAD (114 atoms): 1,380 s on 16 vCPUs (Intel Xeon).", "a search for a step's saddles with the learned potential PET-MAD (114 atoms): 2,536 s on 16 vCPUs (Intel Xeon).", "rev-vdW-DF2 search for a saddle and its ends in our DFT code, with the learned potential PET-MAD choosing the steps (114 atoms): 1,286 s on 16 vCPUs (Intel Xeon).", "rev-vdW-DF2 relaxation of a slab in our DFT code (96 atoms): 72 s on 16 vCPUs (AMD EPYC).", "rev-vdW-DF2 single point on a slab in our DFT code, with a search for lower electronic states, 3 runs (96 to 114 atoms): 88 to 827 s each on 16 vCPUs (AMD EPYC, Intel Xeon).", "r²SCAN+rVV10 single point on a slab in our DFT code, with a search for lower electronic states, 2 runs (96 to 114 atoms): 280 to 290 s each on 16 vCPUs (AMD EPYC).", "optB88-vdW single point on a slab in our DFT code, with a search for lower electronic states, 2 runs (96 to 114 atoms): 118 to 127 s each on 16 vCPUs (AMD EPYC, Intel Xeon).", "RPBE single point on a slab in our DFT code, with a search for lower electronic states, 2 runs (96 to 114 atoms): 103 to 169 s each on 16 vCPUs (Intel Xeon).", "searches for saddles and their ends with a learned potential, and not DFT (114 atoms): 26 s on one shared H100.", "rev-vdW-DF2 force constants of an adsorbate by finite differences in our DFT code, 3 runs (114 atoms): 1,132 to 1,678 s each on 16 vCPUs (AMD EPYC)."]}